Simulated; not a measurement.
{"formula": "CaCoN3", "space_group": "C2/m", "property": "relaxed structure and formation energy", "method": {"name": "r²SCAN", "program": "dft", "known_error": "On compounds other than oxides and halides in our tests, it missed measured formation enthalpies by 0.06 eV per atom and volumes by 1.6% on average. Its competing phases and elements may have used any of our builds. Put on one zero, their energies agreed within 0.13 meV per atom in nine of ten, but about one magnetic run in fifty ended in another state."}, "notes": ["A learned potential took the relaxation's first steps, and DFT finished it. No distortion of lower symmetry was looked for, except any that an order of spins or orbitals brings, so the crystal may be unstable against one.", "The hull is built from a list of measured and predicted phases of these elements, in the same method. Most of those were relaxed by a learned potential and then loosely by DFT, which in a few left the potential's cell as it was.", "In our tests the cohesive energies of 22 transition metals missed by 0.4 eV per atom on average, and a compound carries its elements' errors in proportion.", "A label such as N1 counts that element's sites, in the structure's order.", "The formation energy is relative to fcc Ca, ferromagnetic fcc Co (lower in r²SCAN than its usual form) and N₂ molecules.", "Our list of phases has no other structure of this formula, so none was compared.", "Its gap is called direct or indirect in the zone of the magnetic cell, which is twice as large as the crystal's primitive cell and folds its bands.", "r²SCAN can choose the wrong magnetic order, or give one to a crystal that really has none."], "caution": "Some of these results are doubtful; see the notes after them.", "values": {"formation_energy_eV_per_atom": -0.403, "energy_above_hull_meV_per_atom": 29, "cohesive_energy_eV_per_atom": 4.64, "band_gap_eV": 0.48, "gap_is_direct": false, "least_direct_gap_eV": 0.55, "density_g_per_cm3": 3.18, "volume_Å3_per_atom": 14.72, "magnetic_order": "antiferromagnetic", "kind_of_order_is_decided_in_this_method": true, "net_moment_μB_per_formula_unit": 0.0, "dimensions_of_bonding": 3, "is_polar": false, "nearest_neighbours_Å": {"N–N": 1.16, "Co–N": 1.7, "Ca–N": 2.39}, "neighbours": {"Ca": "5 N (3 at 2.39 and 2 at 2.58 Å) [distorted CaN₅ square pyramid; 1 more N at 3.15 Å]", "Co": "3 N (1 at 1.70 and 2 at 1.83 Å) and 1 Co at 2.19 Å [CoN₃ trigonal plane]", "N1": "1 N at 1.16 Å and 2 Ca at 2.58 Å", "N2": "2 Co at 1.83 Å (74° apart) and 3 Ca at 2.39 Å", "N3": "1 N at 1.16 Å and 1 Co at 1.70 Å (N–N–Co 176°)"}, "shortest_distances_of_other_pairs_Å": {"Ca–Co": 3.06, "Ca–Ca": 3.45}, "lowest_mixture_of_other_formulas": [{"formula": "CaCoN", "space_group": "P4_2/mmc", "share_of_atoms": 0.6, "formation_energy_eV_per_atom": -0.709, "structure_is_by_analogy": true}, {"formula": "N2", "space_group": "Pa-3", "share_of_atoms": 0.4, "formation_energy_eV_per_atom": -0.016, "structure_is_from": "the Materials Project"}], "energy_above_that_mixture_meV_per_atom": 29}, "structure": {"cell": {"a": 11.216, "b": 3.69, "c": 7.451, "beta": 107.27}, "sites": [["Ca", "4i", 0.1752, 0, 0.3034], ["Co", "4i", 0.4557, 0, 0.3474], ["N", "4i", 0.3524, 0, 0.9481], ["N", "4i", 0.3769, 0, 0.5298], ["N", "4i", 0.3906, 0, 0.1108]], "relaxed_in": "r²SCAN", "before_relaxation": {"source": "a calculated one from the Open Quantum Materials Database", "space_group": "C2/m", "cell": {"a": 10.904, "b": 3.708, "c": 7.398, "beta": 106.42}, "sites": [["Ca", "4i", 0.17, 0, 0.2997], ["Co", "4i", 0.4582, 0, 0.3454], ["N", "4i", 0.3528, 0, 0.9421], ["N", "4i", 0.3746, 0, 0.5231], ["N", "4i", 0.3918, 0, 0.1076]]}}, "notes_on_the_results": {"notes": ["Through its 5 N, Ca shares edges with 4 Ca, and corners with 6 Co. Through its 3 N, Co shares an edge with 1 Co, and corners with 6 Ca.", "The relaxed crystal is itself among the listed phases, one from OQMD.", "Without a U, the gap in r²SCAN of a compound with moments on an open d shell can be several times too narrow."]}, "run_times": {"relaxation_and_ground_state": ["The learned potential PET-OMat, first guess at the structure, which DFT may not use (10 atoms): 9 s on 4 vCPUs (Intel Xeon).", "r²SCAN single point, 3 runs (10 atoms): from 14 s (72 k-points, spin-polarised) to 19 s (384 k-points, light settings) on 4 vCPUs (AMD EPYC), summing to 48 s.", "r²SCAN single point, 34 runs (spin-polarised): from 10 s (10 atoms, 300 k-points, light settings) to 51 s (20 atoms, 324 k-points) on 16 vCPUs (AMD EPYC), summing to 12 min.", "r²SCAN relaxation, 6 runs (spin-polarised): from 20 s (10 atoms, 288 k-points, 7 steps) to 74 s (20 atoms, 144 k-points, 8 steps) on 16 vCPUs (AMD EPYC), summing to 4.0 min.", "r²SCAN single point (10 atoms, 72 k-points, spin-polarised): 10 s on 4 vCPUs (AMD EPYC).", "r²SCAN relaxation (10 atoms, 288 k-points, spin-polarised, 9 steps): 29 s on 16 vCPUs (AMD EPYC).", "r²SCAN single point with band energies, 3 runs (20 atoms, 144 k-points, spin-polarised): from 33 s (bands at 56 k-points) to 69 s (bands at 251 k-points) on 16 vCPUs (AMD EPYC), summing to 2.3 min.", "Together these used 5.1 vCPU-hours."]}}